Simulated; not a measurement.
{"formula": "Ca2AlNbO6", "space_group": "P2_1/c", "property": "relaxed structure and ground state", "method": {"name": "LDA", "program": "dft", "in_general": "The crystal is relaxed with density functional theory in a plane-wave PAW code, using LDA, the local density approximation, with spin. DFT starts from a learned potential's guess (PET-MAD or PET-OMat) where that lies near the starting structure, and from the starting structure too where the guess goes far. A few collinear magnetic orders are tried wherever a moment survives, and the relaxation keeps the starting symmetry unless such an order lowers it. All this is at 0 K, for perfectly ordered crystals, without zero-point energy, spin–orbit coupling, a Hubbard U or long-range dispersion forces.", "caveats": ["Its PAW files were made for PBE, and in tests two programs' LDA formation energies typically differed by 0.01 eV per atom, and by 0.02 in oxides."]}, "structure": {"cell": {"a": 5.284, "b": 5.371, "c": 9.169, "beta": 125.01}, "sites": [["Ca", "4e", 0.2394, 0.042, 0.7487], ["Al", "2a", 0, 0, 0], ["Nb", "2d", 0.5, 0, 0.5], ["O", "4e", 0.164, 0.2151, 0.4597], ["O", "4e", 0.244, 0.706, 0.4589], ["O", "4e", 0.3221, 0.0189, 0.2445]], "relaxed_in": "LDA", "starting_structure": "a calculated one from the Open Quantum Materials Database", "before_relaxation": {"space_group": "P2_1/c", "cell": {"a": 5.363, "b": 5.446, "c": 9.312, "beta": 125.04}, "sites": [["Ca", "4e", 0.2407, 0.04, 0.7487], ["Al", "2a", 0, 0, 0], ["Nb", "2d", 0.5, 0, 0.5], ["O", "4e", 0.1633, 0.2154, 0.4607], ["O", "4e", 0.2447, 0.7045, 0.4599], ["O", "4e", 0.3197, 0.019, 0.2435]]}}, "values": {"volume_Å3_per_atom": 10.65, "density_g_per_cm3": 4.61, "formation_energy_eV_per_atom": -3.4, "band_gap_eV": 3.71, "least_direct_gap_eV": 3.75, "magnetic_order": "none"}, "notes_on_the_results": {"notes": ["Relaxed Ca₂AlNbO₆: space group P2_1/c, 20 atoms in the primitive cell, 10.65 Å³ per atom, 4.61 g/cm³", "Neighbours: Ca has 8 O at 2.31 to 2.65 Å [2 more O at 3.02 to 3.05 Å]. Al has 6 O (4 at 1.89 and 2 at 1.90 Å) [AlO₆ octahedron]. Nb has 6 O (2 at 1.96 and 4 at 1.97 Å) [NbO₆ octahedron]. O1 has 1 Al at 1.90 Å, 1 Nb at 1.97 Å (Al–O–Nb 154°) and 3 Ca (1 at 2.33, 1 at 2.55 and 1 at 2.61 Å). O2 has 1 Al at 1.89 Å, 1 Nb at 1.97 Å (Al–O–Nb 154°) and 3 Ca (1 at 2.33, 1 at 2.53 and 1 at 2.65 Å). O3 has 1 Al at 1.89 Å, 1 Nb at 1.96 Å (Al–O–Nb 155°) and 2 Ca at 2.31 and 2.40 Å. The shortest Ca–Al distance is 3.09 Å, Ca–Nb 3.10 Å, Ca–Ca 3.70 Å and Al–Nb 3.75 Å.", "Formation energy: −3.400 eV per atom, from fcc Ca (space group Fm-3m), fcc Al (space group Fm-3m), bcc Nb (space group Im-3m) and O₂ molecules.", "Magnetism: no moments survive from a start with parallel spins.", "Band gap (LDA): 3.71 eV, indirect, from a point near k = (0.37, 0.33, −0.43) to Γ. The least direct gap is 3.75 eV, at Γ. Here k is in the reciprocal axes of the conventional cell."]}, "run_times": {"this_calculation": ["LDA single point, 2 runs (20 atoms): 13 s (200 k-points) and 27 s (48 k-points, spin-polarised) on 4 vCPUs.", "LDA relaxation (20 atoms, 48 k-points, 7 steps): 27 s on 4 vCPUs (AMD EPYC).", "LDA single point with band energies (20 atoms, 48 k-points, bands at 103 k-points): 12 s on 16 vCPUs (Intel Xeon).", "LDA single point with band energies (20 atoms, 48 k-points, bands at 30 k-points): 17 s on 4 vCPUs (Intel Xeon).", "Together these used 8.8 vCPU-minutes."]}}